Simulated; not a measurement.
{"formula": "SiO2", "space_group": "C2/m", "property": "spin–orbit splittings at the band edges", "method": {"name": "r²SCAN with spin–orbit coupling", "program": "dft", "known_error": "In our tests on 11 semiconductors with no atom heavier than tellurium, r²SCAN's split-off energies were typically 5% under the measured ones (in Carrier and Wei, arXiv:cond-mat/0403409), while its gaps are usually too narrow, and its spin splittings have had only one test against measurement (Sakano et al., arXiv:1205.3005)."}, "notes": ["The bands, and so the gap, were made self-consistent with spin–orbit coupling, with no atom moved.", "The crystal has an inversion, which with time reversal keeps every level twofold, so no band's spins are split.", "Coordinates of k are in the reciprocal axes of the conventional cell.", "The remaining notes are on the crystal's structure and ground state.", "The gap in r²SCAN is typically 20 to 30% too narrow, by our tests."], "caution": "The crystal's structure or ground state is in some doubt; see the notes after the results.", "values": {"r²SCAN_gap_without_the_coupling_eV": 6.53, "r²SCAN_gap_with_the_coupling_eV": 6.53, "valence_top_at": "near k = (0.17, 0, 0.42)", "conduction_bottom_at": "Γ", "valence_spin_splitting_meV": 0, "valence_spin_splitting_coefficient_α_eV_Å": 0, "conduction_spin_splitting_meV": 0, "conduction_spin_splitting_coefficient_α_eV_Å": 0}, "measured": ["Measured on SiO2 (amorphous, fused silica): band gap 9.0 eV (298 K).", "Measured on SiO2 (quartz, P3121): band gap 9.0 eV (approximate).", "Measured on SiO2 (phase not stated): band gap 9.0 eV (300 K)."], "structure": {"cell": {"a": 14.087, "b": 13.651, "c": 7.443, "beta": 102.4}, "sites": [["Si", "8j", 0.0998, 0.1134, 0.4487], ["Si", "8j", 0.1112, 0.2239, 0.0824], ["Si", "8j", 0.2288, 0.1124, 0.8429], ["O", "4g", 0, 0.2534, 0], ["O", "4h", 0, 0.1506, 0.5], ["O", "4i", 0.0883, 0, 0.3844], ["O", "4i", 0.2583, 0, 0.8904], ["O", "8j", 0.1236, 0.1793, 0.2859], ["O", "8j", 0.1448, 0.1437, 0.9493], ["O", "8j", 0.1763, 0.3211, 0.0906], ["O", "8j", 0.1886, 0.125, 0.6243]], "relaxed_in": "r²SCAN", "starting_structure": "a calculated one from the Materials Project"}, "ground_state": {"method": "r²SCAN", "program": "dft", "energy_above_hull_meV_per_atom": 17, "magnetic_order": "none"}, "notes_on_the_results": {"notes": ["Without the coupling, neither edge is a threefold level that lies clear of the other bands, so no split-off energy is given.", "The remaining notes are on the crystal's structure and ground state.", "The crystal lies 17 meV per atom above another structure of this formula, a measured one (COD 9005017) in space group P3_221."]}, "run_times": {"this_property": ["r²SCAN+SOC single point with band energies (36 atoms, 12 k-points, with a search for the band edges over many further k-points): 28 s on 16 vCPUs (AMD EPYC)."]}}